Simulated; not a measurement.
{"formula": "HfTiMn2", "space_group": "P4/mmm", "property": "optical response and colour of a metal", "method": {"name": "r²SCAN", "program": "dft", "known_error": "In our tests on 21 metals, its reflectance near 633 nm missed the measured one by 4 percentage points in the median, but by 19 to 28 in copper, TiN and AuAl₂, and in an earlier test by 38 in VN."}, "notes": ["The spectrum is that of independent particles, without local fields or spin–orbit coupling. The free electrons' damping isn't calculated, but taken as 0.1 eV. The transitions between bands are smeared by 0.1 eV, and their lifetimes, which would smooth peaks and dips, are left out.", "A reflectance is a flat surface's at normal incidence, and the colour is that of its mirror reflection in daylight. They and ε are means over polarisations. The film is free-standing and has that mean ε, and the sunlight is AM1.5G. The sphere is far smaller than the wavelength, and a value for a range is a mean over photon energy. The dip is the lowest clear local minimum from 390 to 750 nm, and its place is only rough.", "These are the figures of the magnetic order that is given, and can change much with that order. The plasma energy and colour can be far off if the moments are false.", "The lowest plasmon is taken as the first energy at which ε₁ rises through zero with an ε₂ under 2, or under 5 if that zero is sharp. The strongest peak of energy loss can lie far higher. Over 8 eV ε₁ often grazes zero, so the plasmon can be many eV wide, and another zero could have counted. Its energy hasn't been tested against measurement.", "The remaining notes are on the crystal's structure and ground state.", "r²SCAN can give a metal moments that are too large, or that the real one lacks, and can choose the wrong order.", "r²SCAN's large moments on Mn made several metals' volumes over 5% too large in our tests."], "values": {"unscreened_plasma_energy_of_free_electrons_eV": 5.69, "least_unscreened_plasma_energy_over_polarisations_eV": 5.52, "polarisation_of_plasmon_and_onset": "none, as they are those of the mean ε", "lowest_plasmon_eV": 17.2, "interband_onset_eV": null, "reflectance_percent": {"450 nm": 39, "550 nm": 39, "633 nm": 42, "650 nm": 43}, "permittivity_at_633_nm": {"ε1": 0.47, "ε2": 11}, "dip_in_reflectance": {"wavelength_nm": 470, "reflectance_percent": 39}, "interband_ε2": {"0.5 eV": 36, "0.75 eV": 26, "1 eV": 20, "1.25 eV": 15, "1.5 eV": 11, "2 eV": 10, "3 eV": 14, "5 eV": 10}, "colour_CIELAB": {"L*": 69, "a*": 2, "b*": 0, "C*": 2}, "sunlight_absorbed_by_an_opaque_piece_percent": 43, "daylight_through_a_10_nm_film_percent": 38, "width_of_hyperbolic_range_eV": 0.0, "absorption_of_a_small_sphere_in_water_um2_per_um3": {"400 to 700 nm": 17, "700 to 1350 nm": 8.6}, "mean_interband_ε2_from_800_to_2500_nm": 20}, "structure": {"cell": {"a": 3.193, "c": 6.416}, "sites": [["Hf", "1a", 0, 0, 0], ["Ti", "1b", 0, 0, 0.5], ["Mn", "2h", 0.5, 0.5, 0.2771]], "relaxed_in": "r²SCAN", "starting_structure": "a calculated one from the Alexandria database"}, "ground_state": {"method": "r²SCAN", "program": "dft", "energy_above_hull_meV_per_atom": 78, "magnetic_order": "ferrimagnetic"}, "notes_on_the_results": {"notes": ["The free electrons' plasma energy is 5.69 eV (5.8 across c and 5.5 along c). The mean ε₁ first rises through zero at 1.91 eV, but with an ε₂ of 11 that is too damped to count as a plasmon. The lowest zero that is sharp, or has little loss, is the plasmon at 17.20 eV.", "Up to 8 eV, the mean ε₂ of the transitions between bands has a local peak of 16 at 3.5 eV. It is already over 1 at 0.3 eV, the lowest energy that is looked at, so no onset is given. A clear window, in which it stays under 1 just above the plasmon, is looked for only where the plasmon lies under 5 eV.", "At 633 nm, by axis, ε is 1.4 + 10i across c and −1.3 + 12i along c. Depending on the polarisation, it reflects 40% across c and 47% along c, a contrast of 8 points by the unrounded values.", "The absorption of a small sphere of it in water has no strong, clear peak between 0.5 and 5 eV, but rises to 53 μm² per μm³ by 5 eV. The sphere's plasmon needs ε₁ near −3.5 and a small ε₂.", "From 3.64 eV to 4.16 eV, ε₁ is negative for one polarisation and positive for another, and that is the widest of several such stretches. But to count as hyperbolic it has to be larger in size than ε₂ in both, and no such range is 0.05 eV wide. Within that stretch it comes nearest at 4.04 eV, where ε is −0.89 + 14i across c and 0.91 + 14i along c."]}, "run_times": {"this_property": ["r²SCAN single point with independent-particle optics (4 atoms, 3,468 k-points, 1,734-point k-mesh for the optics, 80 bands, k·p interpolation between the k-points, spin-polarised): 1.9 min on 4 vCPUs (AMD EPYC)."]}}